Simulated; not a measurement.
{"formula": "Bi2O2(SeO3)", "space_group": "Aem2", "property": "relaxed structure and ground state", "method": {"name": "PBEsol", "program": "dft", "in_general": "The crystal is relaxed with density functional theory in a plane-wave PAW code, using PBEsol, a GGA functional, with spin. DFT starts from a learned potential's guess (PET-MAD or PET-OMat) where that lies near the starting structure, and from the starting structure too where the guess goes far. A few collinear magnetic orders are tried wherever a moment survives, and the relaxation keeps the starting symmetry unless such an order lowers it. All this is at 0 K, for perfectly ordered crystals, without zero-point energy, spin–orbit coupling, a Hubbard U or long-range dispersion forces.", "caveats": ["Spin–orbit coupling, which is left out, may narrow this gap. In our tests on 266 insulators with bismuth, pooled over methods from PBE and r²SCAN to hybrids and G₀W₀, it took 0.45 eV off the gap in the median, and up to 1.7."]}, "values": {"volume_Å3_per_atom": 15.89, "density_g_per_cm3": 7.53, "formation_energy_eV_per_atom": -1.182, "band_gap_eV": 2.8, "least_direct_gap_eV": 2.91, "magnetic_order": "none"}, "structure": {"cell": {"a": 11.327, "b": 16.356, "c": 5.491}, "sites": [["Bi", "4c", 0.1162, 0.25, 0], ["Bi", "4c", 0.3752, 0.25, 0.4761], ["Bi", "8d", 0.1115, 0.0849, 0.4687], ["Se", "8d", 0.361, 0.0875, 0.9621], ["O", "4a", 0, 0, 0.2482], ["O", "4c", 0.2008, 0.25, 0.3686], ["O", "8d", 0.0084, 0.1625, 0.2039], ["O", "8d", 0.2369, 0.0512, 0.1002], ["O", "8d", 0.2946, 0.1569, 0.7655], ["O", "8d", 0.4246, 0.1492, 0.1791]], "relaxed_in": "PBEsol", "starting_structure": "a measured one from the Crystallography Open Database", "before_relaxation": {"space_group": "Aem2", "cell": {"a": 11.425, "b": 16.244, "c": 5.487}, "sites": [["Bi", "4c", 0.1211, 0.25, 0], ["Bi", "4c", 0.3767, 0.25, 0.4642], ["Bi", "8d", 0.1106, 0.0854, 0.4611], ["Se", "8d", 0.3582, 0.0867, 0.9544], ["O", "4a", 0, 0, 0.2511], ["O", "4c", 0.2027, 0.25, 0.3631], ["O", "8d", 0.0123, 0.1619, 0.1891], ["O", "8d", 0.2312, 0.0565, 0.0801], ["O", "8d", 0.3046, 0.155, 0.7471], ["O", "8d", 0.4191, 0.1487, 0.1661]]}}, "measured": ["Measured at an unlisted temperature: a = 11.425 Å, b = 16.244 Å and c = 5.487 Å (Rademacher et al., Zeitschrift für Kristallographie - New Crystal Structures 216, 29, 2001; COD 8100904). The relaxed volume is 0.1% smaller. In the measured cell, the relaxed fractional coordinates put every atom within 0.13 Å of its measured place."], "notes_on_the_results": {"notes": ["Relaxed Bi₂O₂(SeO₃): space group Aem2, 32 atoms in the primitive cell, 15.89 Å³ per atom, 7.53 g/cm³", "Neighbours: Bi1 has 7 O (3 at 2.19 to 2.24 and 4 at 2.58 to 2.84 Å). Bi2 has 5 O (1 at 2.06, 2 at 2.38 and 2 at 2.39 Å) [2 more O at 3.02 Å]. Bi3 has 8 O at 2.23 to 2.94 Å. Se has 3 O (1 at 1.70, 1 at 1.72 and 1 at 1.74 Å) [SeO₃ trigonal pyramid]. O1 has 4 Bi (2 at 2.23 and 2 at 2.42 Å). O2 has 4 Bi (1 at 2.06, 1 at 2.24 and 2 at 2.94 Å, the nearest two 132° apart). O3 has 4 Bi (1 at 2.19, 2 at 2.26 and 1 at 2.58 Å). O4 has 1 Se at 1.70 Å and 2 Bi at 2.53 and 2.74 Å. O5 has 1 Se at 1.74 Å and 3 Bi (1 at 2.38, 1 at 2.84 and 1 at 2.89 Å). O6 has 1 Se at 1.72 Å and 1 Bi at 2.39 Å (Se–O–Bi 141°). The shortest Bi–Bi distance is 3.73 Å.", "The strongest bonds, judged by their lengths, form layers, and the shortest contact between those is Bi–O at 3.02 Å.", "Formation energy: −1.182 eV per atom, from rhombohedral Bi (space group R-3m), trigonal Se (space group P3_121) and O₂ molecules.", "Magnetism: no moments survive from a start with parallel spins.", "Band gap (PBEsol): 2.80 eV, indirect, from the zone-boundary point k = (0.5, 1, 0) to the zone-boundary point k = (0.5, 0, 0). The least direct gap is 2.91 eV, at the zone-boundary point k = (0.5, 1, 0). Spin–orbit coupling, which is left out, may narrow this gap. In our tests on 266 insulators with bismuth, pooled over methods from PBE and r²SCAN to hybrids and G₀W₀, it took 0.45 eV off the gap in the median, and up to 1.7. Here k is in the reciprocal axes of the conventional cell."]}, "run_times": {"this_calculation": ["The learned potential PET-MAD, first guess at the structure, which DFT may not use (32 atoms): 16 s on 4 vCPUs (AMD EPYC).", "PBEsol single point (32 atoms, 16 k-points, spin-polarised): 47 s on 4 vCPUs (AMD EPYC).", "PBEsol relaxation (32 atoms, 16 k-points, 9 steps): 88 s on 4 vCPUs (AMD EPYC).", "PBEsol relaxation (32 atoms, 96 k-points, 2 steps): 55 s on 16 vCPUs (Intel Xeon).", "PBEsol single point with band energies, 2 runs (32 atoms, 24 k-points): 21 s (bands at 49 k-points) and 31 s (bands at 32 k-points) on 16 vCPUs.", "Together these used 39 vCPU-minutes."]}}